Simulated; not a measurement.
{"formula": "BaCa2F8", "space_group": "C2/m", "property": "Bader charges", "method": {"name": "r²SCAN, with Bader's analysis of the density", "program": "our DFT code", "known_error": "In our tests on over 100 crystals, our DFT code's and VASP's mean charges of an element differed by 0.01 e in the median, and by about 0.3 e at most, in perchlorates, where our DFT code's match a calculation with all the electrons."}, "notes": ["Sites are numbered by element in the order of the structure's list, and are given only where an element's atoms differ by 0.05 e or more.", "A Bader charge is not an oxidation state: in a salt it's usually smaller, and in an alloy it also counts how the atoms share the space.", "Our own script averages the atoms' charges, and gives any maximum of the density on a bond between two like atoms of a non-metal or metalloid to those atoms.", "The remaining notes are on the crystal's structure and ground state.", "The gap of a halide in r²SCAN is typically 25 to 35% too narrow, by our tests."], "values": {"mean_charges_e": {"Ba": 1.75, "Ca": 1.67, "F": -0.64}, "charges_of_unlike_sites_e": {"F1": -0.83, "F2": -0.09, "F3": -0.81}, "mean_basin_volumes_Å3": {"Ba": 23.6, "Ca": 11.4, "F": 14.5}}, "structure": {"cell": {"a": 6.823, "b": 11.217, "c": 4.233, "beta": 90.22}, "sites": [["Ba", "2a", 0, 0, 0], ["Ca", "4h", 0, 0.2863, 0.5], ["F", "4g", 0, 0.2399, 0], ["F", "4i", 0.4325, 0, 0.8631], ["F", "8j", 0.2071, 0.1208, 0.4954]], "relaxed_in": "r²SCAN", "starting_structure": "a calculated one from the Alexandria database"}, "ground_state": {"method": "r²SCAN", "program": "our DFT code", "energy_above_hull_meV_per_atom": 87, "magnetic_order": "none"}, "run_times": {"this_property": ["Our DFT code, r²SCAN single point with Bader charges (11 atoms, 240 k-points): 20 s on 4 vCPUs (AMD EPYC)."]}}